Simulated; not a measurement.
{"material": "amorphous Al₂Mg₂O₅ on GaN", "family": "amorphous insulators on GaN and silicon carbide", "design": {"channel": "GaN", "host": "Mg", "guest": "Al", "share": 0.5, "nitrogen": 0}, "what": "one cell of amorphous Al₂Mg₂O₅", "formula": "Al28Mg28O70", "method": "Quenched from the melt with the learned potential PET-MAD, which also gave the vibrations, and relaxed with its cell in r²SCAN (our DFT code). The gap with vibrations is from one snapshot, so its difference from the gap at rest is noisy. A gap is at Γ. It passes over one filled level for every 20 anions, and up to as many empty ones that are spread over fewer than ten atoms. The optical permittivity is from r²SCAN in VASP.", "check_against_measurements": {"summary": "Barriers for holes were compared with 18 photoemission values from three groups, mostly of simple oxides on GaN. A change of insulator within one group's values was 0.63 eV off, against 1.03 eV for predicting no change, but among the metal oxides alone it was hardly better than predicting no change. Barriers for electrons failed the same check (1.6 eV off, no better than no change), and oxynitrides, the interface's own dipole and the other properties are unchecked.", "properties": {"barrier for holes": {"bar": "missed, with an error in a change of 0.63 eV, where 0.5 was allowed and predicting no change gives 1.03", "least_change_taken_as_resolved": "0.65 eV"}}, "failed": {"barrier for electrons": "an error in a change of 1.63 eV, against a bar of 0.50 and 1.60 for predicting no change"}}, "known_limit": "Against 12 measured cases on GaN and SiC, ten of this method's conduction edges were within about 0.8 eV, as often high as low. MgO's was about 3 eV too low, and that of an oxide of Al and Ti 1.5 eV too high. So a change in the barrier for electrons between insulators was no better than predicting none.", "caveats": ["By our own rule, a cell is partly crystallised if its cations' strongest Bragg peak is over half a perfect crystal's. Glassy ones have 0.15 to 0.4 of it, and some lie between.", "The hybrid's gaps of these glasses can miss those of real films by about 2 eV either way. Silica's is 9.9 eV against a measured 8.9 (Afanas'ev and Stesmans, 2000), and MgO's barriers on GaN are 2.3 eV for holes and 0.1 for electrons, against a measured 1.2 and 2.8 (Supardan and colleagues, 2019)."], "quench_ps": 14.1, "partly_crystallised": false, "density_g_cm3": 2.742, "optical_permittivity_zz": 2.629, "gap_ev": {"r2scan": 3.822, "hse06": 4.861, "dielectric_dependent_pbe0": 6.867, "dielectric_dependent_pbe0_with_vibrations": 6.646}, "cations": {"Al": {"anions_around": 4.179, "median_bond_angstrom": 1.771}, "Mg": {"anions_around": 4.357, "median_bond_angstrom": 2.015}}, "largest_force_left_ev_angstrom": 0.028, "structure_from_learned_potential": {"lattice_angstrom": [[11.545, 0.0, 0.0], [0.0, 11.545, 0.0], [0.0, 0.0, 11.545]], "sites_fractional": [["Mg", 0.2667, 0.8914, 0.9145], ["O", 0.5561, 0.8642, 0.3853], ["O", 0.1894, 0.3001, 0.8384], ["O", 0.862, 0.8646, 0.5005], ["O", 0.25, 0.6169, 0.9784], ["O", 0.1495, 0.7966, 0.8164], ["O", 0.1838, 0.1958, 0.3672], ["Mg", 0.5944, 0.7569, 0.0189], ["O", 0.6356, 0.4525, 0.98], ["Mg", 0.1388, 0.6107, 0.8562], ["O", 0.8358, 0.4793, 0.8514], ["O", 0.2548, 0.9219, 0.3558], ["O", 0.8965, 0.5988, 0.5458], ["O", 0.3505, 0.1891, 0.7202], ["Al", 0.6832, 0.5637, 0.8912], ["O", 0.5784, 0.8094, 0.6822], ["Mg", 0.8448, 0.6486, 0.262], ["Al", 0.9428, 0.4829, 0.4627], ["Mg", 0.7602, 0.9768, 0.9248], ["Mg", 0.4167, 0.5626, 0.2089], ["O", 0.8877, 0.3525, 0.5171], ["Mg", 0.6706, 0.3836, 0.1384], ["Mg", 0.4074, 0.5356, 0.944], ["Al", 0.9232, 0.9772, 0.4236], ["Mg", 0.2839, 0.3175, 0.4243], ["Mg", 0.8231, 0.912, 0.6646], ["Al", 0.1959, 0.5052, 0.5673], ["Mg", 0.3409, 0.9317, 0.2051], ["O", 0.4671, 0.5921, 0.6239], ["Al", 0.0775, 0.3032, 0.9407], ["Al", 0.5518, 0.6665, 0.727], ["Al", 0.5589, 0.9188, 0.7922], ["Mg", 0.4985, 0.8816, 0.5413], ["O", 0.0655, 0.991, 0.4761], ["Mg", 0.0923, 0.2665, 0.2463], ["Mg", 0.3458, 0.0195, 0.7113], ["Al", 0.9566, 0.7417, 0.5283], ["O", 0.2362, 0.0652, 0.181], ["O", 0.6937, 0.0157, 0.7488], ["O", 0.8636, 0.4785, 0.3261], ["Mg", 0.5702, 0.4424, 0.636], ["O", 0.9346, 0.1986, 0.2544], ["Al", 0.9269, 0.5363, 0.9609], ["O", 0.5826, 0.2595, 0.6515], ["Mg", 0.2141, 0.7444, 0.6697], ["O", 0.6426, 0.8739, 0.1809], ["Al", 0.5927, 0.976, 0.289], ["O", 0.1792, 0.5805, 0.6962], ["O", 0.675, 0.2335, 0.8696], ["O", 0.3105, 0.8414, 0.0693], ["Mg", 0.0094, 0.0414, 0.8804], ["Al", 0.4041, 0.3031, 0.1123], ["O", 0.1079, 0.7732, 0.54], ["Al", 0.3368, 0.2656, 0.8568], ["Al", 0.9143, 0.2187, 0.5796], ["O", 0.8595, 0.8028, 0.1756], ["O", 0.5635, 0.454, 0.2548], ["O", 0.6721, 0.5654, 0.7293], ["O", 0.9067, 0.5746, 0.1099], ["Mg", 0.8961, 0.7515, 0.0184], ["O", 0.2187, 0.9713, 0.624], ["O", 0.3605, 0.4457, 0.0826], ["Al", 0.2107, 0.881, 0.4927], ["Al", 0.2148, 0.1231, 0.0461], ["O", 0.468, 0.0451, 0.2541], ["O", 0.2754, 0.5771, 0.4587], ["O", 0.1122, 0.2364, 0.0744], ["Mg", 0.3411, 0.1343, 0.3145], ["Al", 0.5736, 0.3218, 0.9378], ["Al", 0.2261, 0.7208, 0.0943], ["Mg", 0.1911, 0.4901, 0.0959], ["O", 0.4267, 0.2239, 0.4605], ["O", 0.3375, 0.2092, 0.0018], ["O", 0.0777, 0.4329, 0.2162], ["O", 0.6231, 0.4525, 0.4791], ["Mg", 0.7543, 0.3747, 0.421], ["O", 0.6947, 0.257, 0.3244], ["O", 0.8153, 0.0417, 0.0712], ["Al", 0.9943, 0.808, 0.8089], ["O", 0.9788, 0.9551, 0.2812], ["Mg", 0.8446, 0.5983, 0.7096], ["O", 0.5101, 0.6917, 0.1521], ["O", 0.2607, 0.3715, 0.5794], ["Mg", 0.1308, 0.038, 0.3188], ["O", 0.8391, 0.3521, 0.101], ["O", 0.9952, 0.704, 0.3453], ["O", 0.6213, 0.8915, 0.9252], ["Mg", 0.144, 0.5927, 0.3396], ["O", 0.4802, 0.6438, 0.375], ["Al", 0.395, 0.6528, 0.5012], ["O", 0.8218, 0.2192, 0.698], ["O", 0.5491, 0.2736, 0.08], ["Al", 0.6824, 0.1707, 0.7299], ["O", 0.6933, 0.6598, 0.3223], ["O", 0.7444, 0.0224, 0.3032], ["Al", 0.6003, 0.5494, 0.367], ["Mg", 0.1921, 0.2616, 0.6741], ["O", 0.4476, 0.3697, 0.8612], ["O", 0.0547, 0.1809, 0.6283], ["O", 0.4842, 0.0323, 0.6138], ["O", 0.2483, 0.6191, 0.2084], ["O", 0.9834, 0.9726, 0.7216], ["O", 0.3729, 0.2937, 0.2595], ["O", 0.5277, 0.6404, 0.8776], ["Al", 0.7871, 0.9376, 0.1773], ["Al", 0.462, 0.1823, 0.6001], ["O", 0.0827, 0.7713, 0.1142], ["Al", 0.9281, 0.4421, 0.1871], ["Al", 0.0795, 0.03, 0.6206], ["O", 0.3437, 0.7922, 0.549], ["Al", 0.5785, 0.7522, 0.2758], ["O", 0.9147, 0.8926, 0.9128], ["O", 0.0582, 0.4535, 0.9613], ["O", 0.8653, 0.1163, 0.4706], ["Mg", 0.83, 0.3072, 0.8489], ["O", 0.9556, 0.2112, 0.9139], ["O", 0.9789, 0.6637, 0.89], ["Mg", 0.5286, 0.3011, 0.3396], ["O", 0.4084, 0.9238, 0.8237], ["Mg", 0.8986, 0.1906, 0.0862], ["Al", 0.0039, 0.8118, 0.234], ["O", 0.7472, 0.6772, 0.9656], ["O", 0.1724, 0.0381, 0.9282], ["Al", 0.8094, 0.1602, 0.3283], ["O", 0.9052, 0.7596, 0.6921], ["O", 0.0886, 0.4801, 0.4602]]}, "structure_after_r2scan": {"lattice_angstrom": [[11.503, -0.001, 0.222], [-0.001, 11.725, -0.117], [0.222, -0.117, 11.482]], "sites_fractional": [["Mg", 0.2669, 0.8899, 0.913], ["O", 0.555, 0.8601, 0.387], ["O", 0.1876, 0.2959, 0.8405], ["O", 0.865, 0.8648, 0.5033], ["O", 0.2483, 0.6118, 0.9821], ["O", 0.1513, 0.7943, 0.8151], ["O", 0.1783, 0.1895, 0.3602], ["Mg", 0.5881, 0.7602, 0.0227], ["O", 0.624, 0.4603, 0.9747], ["Mg", 0.1414, 0.6112, 0.8581], ["O", 0.8341, 0.4803, 0.8504], ["O", 0.2577, 0.9133, 0.35], ["O", 0.8966, 0.6004, 0.5417], ["O", 0.3515, 0.1922, 0.7159], ["Al", 0.6816, 0.5691, 0.8912], ["O", 0.5805, 0.8113, 0.6848], ["Mg", 0.8505, 0.6498, 0.2624], ["Al", 0.9456, 0.4842, 0.4562], ["Mg", 0.7578, 0.976, 0.926], ["Mg", 0.4125, 0.5646, 0.2221], ["O", 0.8994, 0.3508, 0.5092], ["Mg", 0.6635, 0.4003, 0.129], ["Mg", 0.4104, 0.5367, 0.9519], ["Al", 0.9296, 0.9746, 0.4269], ["Mg", 0.2771, 0.311, 0.4187], ["Mg", 0.8271, 0.9108, 0.6687], ["Al", 0.1936, 0.5043, 0.5642], ["Mg", 0.3484, 0.9278, 0.197], ["O", 0.4691, 0.5947, 0.6321], ["Al", 0.074, 0.2992, 0.9464], ["Al", 0.5541, 0.671, 0.731], ["Al", 0.5607, 0.9205, 0.7967], ["Mg", 0.5009, 0.8811, 0.5461], ["O", 0.0711, 0.9832, 0.4786], ["Mg", 0.0805, 0.2588, 0.2451], ["Mg", 0.3471, 0.0235, 0.7095], ["Al", 0.9575, 0.741, 0.5212], ["O", 0.2445, 0.0591, 0.1737], ["O", 0.6926, 0.0191, 0.7509], ["O", 0.8617, 0.4801, 0.326], ["Mg", 0.5741, 0.4462, 0.6402], ["O", 0.9206, 0.1992, 0.2515], ["Al", 0.927, 0.5337, 0.9582], ["O", 0.5855, 0.2588, 0.647], ["Mg", 0.2121, 0.7392, 0.6639], ["O", 0.6415, 0.8691, 0.1794], ["Al", 0.5906, 0.9701, 0.2922], ["O", 0.1744, 0.5801, 0.6948], ["O", 0.6738, 0.2399, 0.8654], ["O", 0.3179, 0.8345, 0.0621], ["Mg", 0.0089, 0.0392, 0.8873], ["Al", 0.3998, 0.307, 0.1111], ["O", 0.1155, 0.7635, 0.5261], ["Al", 0.3357, 0.2677, 0.8545], ["Al", 0.9205, 0.2191, 0.5734], ["O", 0.8613, 0.806, 0.176], ["O", 0.5645, 0.4503, 0.2631], ["O", 0.6754, 0.5721, 0.7309], ["O", 0.9051, 0.5731, 0.1088], ["Mg", 0.8894, 0.7483, 0.0173], ["O", 0.2206, 0.9704, 0.6239], ["O", 0.3584, 0.4491, 0.0918], ["Al", 0.2146, 0.8808, 0.4913], ["Al", 0.2173, 0.1206, 0.0429], ["O", 0.4702, 0.0399, 0.2534], ["O", 0.2853, 0.5776, 0.4659], ["O", 0.1096, 0.226, 0.0731], ["Mg", 0.342, 0.1329, 0.3061], ["Al", 0.5701, 0.327, 0.9338], ["Al", 0.2298, 0.7197, 0.096], ["Mg", 0.187, 0.494, 0.1065], ["O", 0.4226, 0.2248, 0.4584], ["O", 0.3378, 0.2125, 0.9991], ["O", 0.0693, 0.4187, 0.207], ["O", 0.6361, 0.4636, 0.4863], ["Mg", 0.7574, 0.3708, 0.423], ["O", 0.6882, 0.245, 0.3481], ["O", 0.8103, 0.0404, 0.0713], ["Al", 0.9963, 0.8057, 0.8099], ["O", 0.9844, 0.9577, 0.2815], ["Mg", 0.8492, 0.6009, 0.7091], ["O", 0.5051, 0.6897, 0.1572], ["O", 0.246, 0.3688, 0.5729], ["Mg", 0.1376, 0.0308, 0.3155], ["O", 0.8283, 0.3556, 0.1], ["O", 0.9918, 0.7147, 0.346], ["O", 0.6205, 0.8902, 0.9267], ["Mg", 0.1542, 0.633, 0.3671], ["O", 0.4871, 0.642, 0.3808], ["Al", 0.4023, 0.6528, 0.5099], ["O", 0.8244, 0.2217, 0.6932], ["O", 0.5471, 0.2827, 0.0777], ["Al", 0.6838, 0.1728, 0.7259], ["O", 0.6951, 0.658, 0.3141], ["O", 0.7407, 0.0164, 0.3054], ["Al", 0.6083, 0.5485, 0.3702], ["Mg", 0.1914, 0.2603, 0.6752], ["O", 0.4449, 0.3724, 0.8595], ["O", 0.0573, 0.1784, 0.6252], ["O", 0.4855, 0.0355, 0.6041], ["O", 0.2442, 0.6265, 0.2167], ["O", 0.9842, 0.9734, 0.7256], ["O", 0.3711, 0.2909, 0.2586], ["O", 0.5249, 0.6463, 0.8814], ["Al", 0.7842, 0.9357, 0.1755], ["Al", 0.4656, 0.1828, 0.5938], ["O", 0.0872, 0.7732, 0.1119], ["Al", 0.923, 0.4405, 0.1834], ["Al", 0.0814, 0.0302, 0.6228], ["O", 0.3468, 0.7916, 0.5518], ["Al", 0.5785, 0.7476, 0.2777], ["O", 0.9123, 0.8884, 0.915], ["O", 0.0538, 0.4482, 0.96], ["O", 0.8706, 0.1117, 0.4708], ["Mg", 0.8322, 0.3082, 0.8457], ["O", 0.9511, 0.2106, 0.9162], ["O", 0.9781, 0.6611, 0.8886], ["Mg", 0.5277, 0.2947, 0.3345], ["O", 0.41, 0.9333, 0.8228], ["Mg", 0.8808, 0.1933, 0.087], ["Al", 0.0039, 0.8165, 0.2308], ["O", 0.7422, 0.6791, 0.9697], ["O", 0.1741, 0.0348, 0.9258], ["Al", 0.8034, 0.1517, 0.3357], ["O", 0.912, 0.7602, 0.691], ["O", 0.0917, 0.4972, 0.4524]]}, "run_times": ["r²SCAN and HSE06 on the channel's crystal in our DFT code (4 atoms): 11 s on 16 vCPUs (Intel Xeon).", "melt, quench and vibrations of the glass with PET-MAD, 6 runs (126 atoms): 1,269 to 2,663 s each on 4 vCPUs (AMD EPYC, Intel Xeon).", "r²SCAN relaxation of the glass in our DFT code, 6 runs (126 atoms): 90 to 244 s each on 16 vCPUs (AMD EPYC, Intel Xeon).", "levels of the glass in our DFT code, once with HSE06 and twice with dielectric-dependent PBE0, 6 runs (126 atoms): 185 to 324 s each on 16 vCPUs (AMD EPYC).", "melt and quench of the insulator on the channel with PET-MAD, 10 runs (312 atoms): 692 to 1,332 s each on 16 vCPUs (AMD EPYC, Intel Xeon).", "r²SCAN relaxation of the stack in our DFT code, 10 runs (402 atoms): 285 to 746 s each on 16 vCPUs (AMD EPYC, Intel Xeon)."]}